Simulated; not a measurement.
{"formula": "La2HfFe9", "space_group": "R-3m", "property": "magnetic ground state among collinear orders", "method": {"name": "r²SCAN", "program": "dft", "known_error": "On metals of V to Ni other than oxides and halides in our tests, it told rightly whether a magnet has a net moment or is an antiferromagnet in 82 of 96, made strong magnets' net moments 14% too large on average, and gave moments to 13 of 22 that have no magnetic order. Its competing phases and elements may have used any of our builds. Put on one zero, their energies agreed within 0.13 meV per atom in nine of ten, but about one magnetic run in fifty ended in another state."}, "notes": ["The moments are spins alone, and a site's is that within a sphere whose radius is about 0.4 of its atom's shortest bond.", "A label such as Fe1 counts that element's sites, in the structure's order.", "The values with spin–orbit coupling rest on a further run, with no atom moved and the spins started along c. All the others leave it out.", "Moments that are too large can reverse the polarisation's sign, as they do in iron.", "r²SCAN puts the magnetic metals Cr, Fe and Co too low in energy beside many of their compounds, so one that has been made can seem unstable, most of all where that element is among its competing phases.", "In our tests r²SCAN made most magnetic metals' net moments too large, a few by over half. A weak moment can be several times too large, and even a large one may not be real."], "caution": "Some of these results are doubtful; see the notes after them.", "structure": {"cell": {"a": 5.062, "c": 25.539}, "sites": [["La", "6c", 0, 0, 0.1397], ["Hf", "3a", 0, 0, 0], ["Fe", "3b", 0, 0, 0.5], ["Fe", "6c", 0, 0, 0.3328], ["Fe", "18h", 0.1648, 0.8352, 0.4104]], "relaxed_in": "r²SCAN", "starting_structure": "a guess, made by putting other elements into a known structure and scaling its cell"}, "values": {"magnetic_order": "ferrimagnetic", "kind_of_order_is_decided_in_this_method": true, "net_moment_μB_per_formula_unit": 20.19, "magnetisation_T": 1.25, "site_moments_μB": {"La": -0.37, "Hf": -0.59, "Fe1": 2.65, "Fe2": 2.69, "Fe3": 2.65}, "spin_polarisation_at_fermi_level_percent": -46, "with_spin_orbit": {"sizes_of_spin_moments_μB": {"La": 0.37, "Hf": 0.6, "Fe": 2.65}, "net_spin_moment_μB_per_formula_unit": 20.12}, "without_it_on_the_same_k_points": {"sizes_of_spin_moments_μB": {"La": 0.37, "Hf": 0.61, "Fe": 2.66}, "net_spin_moment_μB_per_formula_unit": 20.12}, "list_of_orders": [{"order": "parallel spins on Fe1, Fe2 and Fe3 with Hf opposed", "energy_meV_per_magnetic_atom": 0}, {"order": "spins opposed in none of the Fe2–Fe3 pairs at 2.45 Å, all of the Fe1–Fe3 pairs at 2.71 Å and all of the Fe1–Fe2 pairs at 4.27 Å", "energy_meV_per_magnetic_atom": 95}, {"order": "spins opposed in 1/6 of the Fe2–Fe3 pairs at 2.45 Å, none of the Fe1–Fe3 pairs at 2.71 Å and none of the Fe1–Fe2 pairs at 4.27 Å", "energy_meV_per_magnetic_atom": 98}, {"order": "spins opposed in all of the Fe2–Fe3 pairs at 2.45 Å, none of the Fe1–Fe3 pairs at 2.71 Å and all of the Fe1–Fe2 pairs at 4.27 Å", "energy_meV_per_magnetic_atom": 221}]}, "ground_state": {"method": "r²SCAN", "program": "dft", "energy_above_hull_meV_per_atom": 195}, "notes_on_the_results": {"notes": ["By their coarse meshes of k-points, the list's energies can be several meV off.", "The polarisation is averaged over about 0.1 eV, and is negative since it favours the minority spin.", "This is the lowest state found from 16 collinear starts. The list's distances and energies, per Fe, are from rougher runs with fewer k-points, on the structure relaxed from parallel spins. With the two compared states relaxed and with the full k-points, the best other state whose large spins aren't parallel lies 85 meV per Fe higher. The list leaves out further states, from +132 up."]}}